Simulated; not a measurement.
{"formula": "Ba7BiSb2O2", "space_group": "I4/mmm", "property": "plasma frequency and Fermi velocity", "method": {"name": "r²SCAN+rVV10", "program": "The DFT code and BoltzTraP2 26.3.1", "known_error": "In our tests on 28 metals, its plasma frequencies missed the measured ones by 13% in the median and were mostly too high, most of all in the magnets Fe and FeSn, at 1.7 and 2.6 times the measured."}, "notes": ["BoltzTraP2 interpolated the bands from 975 irreducible k-points. The sums over the Fermi surface are at 300 K, without spin–orbit coupling. The plasma frequency is Drude's, unscreened. All electrons are taken to have one mean free path λ, which isn't calculated. Correlations that make electrons heavier are left out."], "values": {"plasma_frequency_eV": 1.81, "rms_fermi_velocity_1e5_m_per_s": 3.26, "resistivity_times_mean_free_path_1e-16_ohm_m2": 50.9, "lowest_plasma_frequency_eV": 1.19, "highest_plasma_frequency_eV": 2.06, "resistivity_times_mean_free_path_along_best_axis_1e-16_ohm_m2": 39.8, "resistivity_times_mean_free_path_along_worst_axis_1e-16_ohm_m2": 115}, "structure": {"cell": {"a": 5.334, "c": 28.865}, "sites": [["Ba", "2a", 0, 0, 0], ["Ba", "4e", 0, 0, 0.2009], ["Ba", "8g", 0, 0.5, 0.0964], ["Bi", "2b", 0, 0, 0.5], ["Sb", "4e", 0, 0, 0.3212], ["O", "4e", 0, 0, 0.0946]], "relaxed_in": "r²SCAN+rVV10", "starting_structure": "a calculated one from the Alexandria database"}, "ground_state": {"method": "r²SCAN+rVV10", "program": "dft", "energy_above_hull_meV_per_atom": 17, "magnetic_order": "none"}, "notes_on_the_results": {"notes": ["The plasma frequency is 2.06 eV in the ab plane and 1.19 along c, with a root mean square of 1.81. On their own k-mesh, these sums have 0.41 states per eV and atom at the Fermi level.", "The resistivity times λ is 39.8 × 10⁻¹⁶ Ω m² in the ab plane and 115 along c, with a harmonic mean of 50.9.", "The remaining notes are on the crystal's structure and ground state.", "The ground state's Fermi level lies about 0.7 eV above a gap of about 0.8 eV, with 1 electron between them for every 12 atoms."]}, "run_times": {"this_property": ["r²SCAN+rVV10 single point with band energies, 9 runs (12 atoms, 128 k-points): from 9 s (bands at 30 k-points) to 47 s (bands at 975 k-points) on 16 vCPUs (AMD EPYC), summing to 4.5 min.", "BoltzTraP2, band interpolation and Boltzmann transport, 5 runs (12 atoms, 7 bands): from 3 s (30 irreducible k-points) to 8 s (975 irreducible k-points) on 4 vCPUs (AMD EPYC), summing to 20 s.", "Together these used 73 vCPU-minutes."]}}